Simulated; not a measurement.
{"formula": "Y2Au5Zn3", "space_group": "Cmc2_1", "property": "Bader charges", "method": {"name": "r²SCAN, with Bader's analysis of the density", "program": "our DFT code", "known_error": "In our tests on over 100 crystals, our DFT code's and VASP's mean charges of an element differed by 0.01 e in the median, and by about 0.3 e at most, in perchlorates, where our DFT code's match a calculation with all the electrons."}, "notes": ["Sites are numbered by element in the order of the structure's list, and are given only where an element's atoms differ by 0.05 e or more.", "A Bader charge is not an oxidation state: in a salt it's usually smaller, and in an alloy it also counts how the atoms share the space.", "Our own script averages the atoms' charges, and gives any maximum of the density on a bond between two like atoms of a non-metal or metalloid to those atoms.", "Electrons between the atoms, as in an electride, count as an atom's unless the density has a maximum there.", "The values leave out spin–orbit coupling."], "caution": "The crystal's structure or ground state is in some doubt; see the notes after the results.", "structure": {"cell": {"a": 4.347, "b": 23.774, "c": 7.36}, "sites": [["Y", "4a", 0, 0.0262, 0], ["Y", "4a", 0, 0.3188, 0.1705], ["Au", "4a", 0, 0.0975, 0.6008], ["Au", "4a", 0, 0.2004, 0.9792], ["Au", "4a", 0, 0.218, 0.4207], ["Au", "4a", 0, 0.3826, 0.5249], ["Au", "4a", 0, 0.4488, 0.8448], ["Zn", "4a", 0, 0.1237, 0.2568], ["Zn", "4a", 0, 0.2838, 0.7112], ["Zn", "4a", 0, 0.4494, 0.2185]], "relaxed_in": "r²SCAN", "starting_structure": "a calculated one from the Alexandria database"}, "values": {"mean_charges_e": {"Y": 1.82, "Au": -0.93, "Zn": 0.33}, "charges_of_unlike_sites_e": {"Au1": -1.06, "Au2": -0.69, "Au3": -1.02, "Au4": -0.89, "Au5": -0.97, "Zn1": 0.4, "Zn2": 0.46, "Zn3": 0.13}, "mean_basin_volumes_Å3": {"Y": 15.0, "Au": 23.9, "Zn": 13.6}}, "ground_state": {"method": "r²SCAN", "program": "our DFT code", "energy_above_hull_meV_per_atom": 40, "magnetic_order": "none"}, "notes_on_the_results": {"notes": ["The remaining notes are on the crystal's structure and ground state.", "The crystal's relaxation moved far from the starting structure."]}, "run_times": {"this_property": ["Our DFT code, r²SCAN single point with Bader charges (20 atoms, 288 k-points): 86 s on 16 vCPUs (Intel Xeon)."]}}